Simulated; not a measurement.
{"formula": "Li6O(PO4)Cl", "space_group": "F-43m", "property": "Seebeck coefficient against doping and temperature", "of": {"carriers": "holes"}, "method": {"name": "Boltzmann equation at a constant relaxation time, on HSE06's bands with spin–orbit coupling, as our own script fitted them to its levels and r²SCAN's", "program": "The DFT code and BoltzTraP2 26.3.1", "known_error": "In our only tests with gaps over 1 eV in r²SCAN, on three oxides and TiCoSb, whose gaps reach 2.2 eV, it fell short of all 14 measured coefficients, typically by a third."}, "notes": ["BoltzTraP2 interpolated the bands from 32 k-points that symmetry leaves distinct, and misses further points near the edges by about 1 meV.", "Each mass is that of one parabolic band with as many holes and the same conductivity or Seebeck coefficient.", "While one sign of carrier conducts, the coefficient depends on how the relaxation time changes with energy, and not on its length. The second set of values has scattering in proportion to the density of states, which in doped crystals missed measurements by more, nearly always falling short, and sometimes had the wrong sign.", "Doping only moves the Fermi level in the static crystal's bands, which is crude at 10²¹ per cm³. Phonon drag and polarons are left out, and whether the crystal can be so doped or so heated isn't calculated.", "The remaining notes are on the crystal's structure and ground state.", "The gap in r²SCAN is typically 20 to 30% too narrow, by our tests."], "caution": "Some of these results are doubtful; see the notes after them.", "structure": {"cell": {"a": 8.207}, "sites": [["Li", "24f", 0.2334, 0, 0], ["P", "4c", 0.25, 0.25, 0.25], ["O", "4a", 0, 0, 0], ["O", "16e", 0.3586, 0.3586, 0.3586], ["Cl", "4d", 0.75, 0.75, 0.75]], "relaxed_in": "r²SCAN", "starting_structure": "a calculated one from the Materials Project"}, "values": {"net_doping_per_cm3": [1e+18, 1e+19, 1e+20, 1e+21], "seebeck_coefficient_microvolt_per_K": {"300 K": [844, 646, 448, 252], "600 K": [934, 735, 537, 340], "900 K": [971, 773, 574, 377]}, "seebeck_coefficient_with_scattering_by_density_of_states_microvolt_per_K": {"300 K": [927, 729, 533, 355], "600 K": [1001, 802, 604, 405], "900 K": [984, 786, 587, 387]}, "conductivity_over_relaxation_time_1e18_per_ohm_m_s": {"300 K": [0.00059, 0.0059, 0.059, 0.54], "600 K": [0.00033, 0.0033, 0.033, 0.32], "900 K": [0.0003, 0.003, 0.03, 0.3]}, "fermi_level_below_the_valence_band_top_eV": {"300 K": [-0.21, -0.15, -0.09, -0.03], "600 K": [-0.47, -0.35, -0.23, -0.11], "900 K": [-0.74, -0.56, -0.38, -0.2]}, "conductivity_mass_in_electron_masses": {"300 K": [48, 48, 48, 52], "600 K": [85, 85, 85, 88], "900 K": [94, 94, 94, 95]}, "seebeck_mass_in_electron_masses": {"300 K": [15, 15, 15, 15], "600 K": [15, 15, 15, 15], "900 K": [13, 13, 13, 13]}, "highest_power_factor_over_relaxation_time_1e10_W_per_m_K2_s": {"300 K": 3.4, "600 K": 3.7, "900 K": 4.2}, "doping_at_that_power_factor_per_cm3": {"300 K": 1e+21, "600 K": 1e+21, "900 K": 1e+21}, "seebeck_coefficient_at_that_power_factor_microvolt_per_K": {"300 K": 252, "600 K": 340, "900 K": 377}, "gap_of_these_bands_eV": 7.27}, "ground_state": {"method": "r²SCAN", "program": "dft", "energy_above_hull_meV_per_atom": 5, "magnetic_order": "none"}, "notes_on_the_results": {"notes": ["The holes are so heavy that they may hop rather than move in bands, which the calculation assumes.", "The bands are r²SCAN's, corrected by a fit to HSE06's own levels at 39 k-points. Near the edges the fit misses a point that is left out of it by about 1 meV, on average.", "The bands have a gap of 7.27 eV, against a gap of 6.30 eV in r²SCAN with spin–orbit coupling.", "Within 0.3 eV of their top, the valence bands have maxima at Γ (one valley, shared by 2 bands), at Γ (one valley, 0.05 eV lower) and at L (4 valleys, 0.20 eV lower). Valleys with a barrier of under 15 meV between them count as one.", "The highest power factor is sought among the dopings of 10¹⁷ to 10²¹ per cm³ that give the coefficient the carriers' own sign, and leave the Fermi level within 0.5 eV of the gap. At 300, 600 and 900 K it is still rising at one of those limits."]}, "run_times": {"this_property": ["r²SCAN+SOC single point with band energies, 2 runs (13 atoms, 4×4×4 k-mesh): 8 s (bands at 20 k-points) and 11 s (bands at 34 k-points) on 16 vCPUs (AMD EPYC).", "r²SCAN+SOC single point with band energies, 2 runs (13 atoms, 4×4×4 k-mesh): 8 s (bands at 2 k-points) and 13 s (bands at 8 k-points) on 4 vCPUs (AMD EPYC).", "Gaussian-process model of a hybrid's correction to the bands, 3 runs: 1 to 2 s each on 4 vCPUs (AMD EPYC), summing to 4 s.", "HSE06+SOC single point with band energies, 2 runs (13 atoms, 4×4×4 k-mesh, light settings): 71 s (bands at 12 k-points) and 74 s (bands at 19 k-points) on 16 vCPUs (AMD EPYC).", "BoltzTraP2, band interpolation and Boltzmann transport (13 atoms, 16 bands, 32 irreducible k-points): 8 s on 4 vCPUs (AMD EPYC).", "BoltzTraP2, band interpolation and search for valleys (13 atoms, 16 bands, 32 irreducible k-points): 3 s on 4 vCPUs (AMD EPYC).", "Together these used 46 vCPU-minutes."]}}